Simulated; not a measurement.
{"formula": "Ba6Ru3O14", "space_group": "P3", "property": "infrared spectrum", "method": {"name": "PBEsol+U (U = 3.5 eV on Ru), from the harmonic vibrations at Γ and the Born charges", "program": "dft", "known_error": "In our tests of r²SCAN on 200 measured infrared and Raman lines of 41 crystals, half of the frequencies were within 1.6% and nine in ten within 7%, soft ones worst, but no intensity was compared with a measurement; none of those tests was on a magnet or was in PBEsol+U."}, "notes": ["Those differ slightly, which adds to the error of any difference between the runs, and can by itself fail a check.", "By symmetry, the optical modes are 22A + 22E, seen in both Raman and infrared spectra.", "Only a few kinds of bond are examined in naming a mode's motion, so it may also stretch others.", "The magnetic order has less symmetry than the atoms, and the modes are averaged over its domains, so any splitting that it causes is left out.", "The lines are at their harmonic, transverse frequencies. Stability away from Γ wasn't calculated. Intensities are areas, averaged over directions and for a mole of the formula as it's written. A relative one has the largest as 100. Brackets give the direction of the field that is absorbed. Only the main shares of the kinetic energy are given.", "HSE06, or a U, can also open a gap in a crystal that is really a metal, and an insulator's response then doesn't apply to it.", "The remaining notes are on the crystal's structure and ground state.", "Without a U, r²SCAN can turn an insulating oxide or halide with moments into a metal.", "r²SCAN can give a metal moments that are too large, or that the real one lacks, and can choose the wrong order."], "caution": "Some of these results are doubtful; see the notes after them.", "structure": {"cell": {"a": 9.549, "c": 5.228}, "sites": [["Ba", "3d", 0.0096, 0.4399, 0], ["Ba", "3d", 0.3122, 0.2261, 0.465], ["Ru", "1a", 0, 0, 0.0238], ["Ru", "1b", "1/3", "2/3", 0.5598], ["Ru", "1c", "2/3", "1/3", 0.7047], ["O", "1a", 0, 0, 0.6836], ["O", "1b", "1/3", "2/3", 0.2195], ["O", "3d", 0.0549, 0.1949, 0.1644], ["O", "3d", 0.1997, 0.7297, 0.6879], ["O", "3d", 0.4681, 0.2713, 0.9133], ["O", "3d", 0.5276, 0.1348, 0.5017]], "relaxed_in": "r²SCAN", "starting_structure": "a calculated one from the Alexandria database"}, "values": {"infrared_active_lines": 44, "strongest_line_cm-1": null}, "ground_state": {"method": "r²SCAN", "program": "dft", "energy_above_hull_meV_per_atom": 99, "magnetic_order": "ferrimagnetic", "kind_of_order_is_decided_in_this_method": false}, "notes_on_the_results": {"notes": ["In r²SCAN the gap is under 0.3 eV, so the crystal was relaxed again in PBEsol+U, with a U of 3.5 eV on Ru. These results are for that crystal, and the structure that is given is the one from which it began. The new cell is 1.5% smaller, and its gap on the k-mesh is 0.25 eV. In PBEsol+U the least direct gap is only 0.28 eV, under our limit of 0.3 eV, below which the response to a field may not be converged. So the spectrum's numbers are only as calculated, and none but the number of lines counts as a value.", "The Born charges, as means over directions and each element's atoms, are 2.79 for Ba, 3.74 for Ru and −2.00 for O. A line's dipole needn't follow from the mean Born charges, since their principal values run from 1.95 to 3.98 for Ba, from 2.99 to 4.43 for Ru and from −3.70 to −0.77 for O.", "The crystal has no gap in r²SCAN, and a separate run found one of 0.35 eV in HSE06.", "The remaining notes are on the crystal's structure and ground state.", "A distortion to a lower symmetry strains the crystal by up to 0.6% and shifts atoms by up to 0.08 Å, which is averaged out in the structure that is given.", "The ground state's Fermi level lies about 0.1 eV above a gap of about 0.5 eV, with 1 electron between them for every 23 atoms, and about 0.5 eV below a gap of about 0.3 eV, with 3 holes between them for every 23 atoms.", "The ground state leaves out spin–orbit coupling, which is strong on Ru, and can change or remove the moments, and with them the order and any gap."]}, "run_times": {"this_property": ["PBEsol+U single point, 5 runs (spin-polarised): from 58 s (23 atoms, 96 k-points) to 2.4 min (46 atoms, 3×3×3 k-mesh) on 16 vCPUs (AMD EPYC), summing to 9.2 min.", "PBEsol+U search for the lowest filling of the orbitals (46 atoms, 4 k-points, spin-polarised, light settings): 5.7 min on 4 vCPUs (AMD EPYC).", "PBEsol+U single point, 5 runs (46 atoms, 3×3×3 k-mesh, spin-polarised): 2.8 to 3.0 min each on 16 vCPUs (AMD EPYC), summing to 15 min.", "PBEsol+U relaxation (46 atoms, 48 k-points, spin-polarised, 10 steps): 6.1 min on 16 vCPUs (AMD EPYC).", "PBEsol+U single point with band energies, 2 runs (23 atoms, 96 k-points, spin-polarised): 92 s (bands at 90 k-points) and 2.2 min (bands at 186 k-points) on 16 vCPUs (AMD EPYC).", "PBEsol+U DFPT Γ-point phonons, permittivity and Born charges with their ground state (23 atoms, 96 k-points, 96-point k-mesh for the field's response in a reduced basis, spin-polarised): 2.4 h on 32 vCPUs (AMD EPYC).", "Together these used 86 vCPU-hours."]}}